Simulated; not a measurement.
{"formula": "NaClF2", "space_group": "P6_3/mmc", "property": "spin–orbit splittings at the band edges", "method": {"name": "r²SCAN with spin–orbit coupling", "program": "dft", "known_error": "In our tests on 11 semiconductors with no atom heavier than tellurium, r²SCAN's split-off energies were typically 5% under the measured ones (in Carrier and Wei, arXiv:cond-mat/0403409), while its gaps are usually too narrow, and its spin splittings have had only one test against measurement (Sakano et al., arXiv:1205.3005)."}, "notes": ["The bands, and so the gap, were made self-consistent with spin–orbit coupling, with no atom moved.", "The crystal has an inversion, which with time reversal keeps every level twofold, so no band's spins are split.", "The remaining notes are on the crystal's structure and ground state.", "The gap of a halide in r²SCAN is typically 25 to 35% too narrow, by our tests."], "structure": {"cell": {"a": 3.684, "c": 11.413}, "sites": [["Na", "2a", 0, 0, 0], ["Cl", "2c", "1/3", "2/3", 0.25], ["F", "4f", "1/3", "2/3", 0.0849]], "relaxed_in": "r²SCAN", "starting_structure": "a calculated one from the Alexandria database"}, "values": {"r²SCAN_gap_without_the_coupling_eV": 2.79, "r²SCAN_gap_with_the_coupling_eV": 2.75, "valence_top_at": "Γ", "conduction_bottom_at": "Γ", "valence_spin_splitting_meV": 0, "valence_spin_splitting_coefficient_α_eV_Å": 0, "conduction_spin_splitting_meV": 0, "conduction_spin_splitting_coefficient_α_eV_Å": 0}, "ground_state": {"method": "r²SCAN", "program": "dft", "energy_above_hull_meV_per_atom": 9, "magnetic_order": "none"}, "notes_on_the_results": {"notes": ["Without the coupling, neither edge is a threefold level that lies clear of the other bands, so no split-off energy is given."]}, "run_times": {"this_property": ["r²SCAN+SOC single point with band energies (8 atoms, 72 k-points, with a search for the band edges over many further k-points): 7 s on 16 vCPUs (Intel Xeon)."]}}